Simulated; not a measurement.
{"formula": "Ca2Pd3CuSi4", "space_group": "P-4m2", "property": "plasma frequency and Fermi velocity", "method": {"name": "r²SCAN", "program": "The DFT code and BoltzTraP2 26.3.1", "known_error": "In our tests on 28 metals, its plasma frequencies missed the measured ones by 13% in the median and were mostly too high, most of all in the magnets Fe and FeSn, at 1.7 and 2.6 times the measured."}, "notes": ["BoltzTraP2 interpolated the bands from 720 irreducible k-points. The sums over the Fermi surface are at 300 K, without spin–orbit coupling. The plasma frequency is Drude's, unscreened. All electrons are taken to have one mean free path λ, which isn't calculated. Correlations that make electrons heavier are left out."], "values": {"plasma_frequency_eV": 5.47, "rms_fermi_velocity_1e5_m_per_s": 7.02, "resistivity_times_mean_free_path_1e-16_ohm_m2": 12.0, "lowest_plasma_frequency_eV": 4.45, "highest_plasma_frequency_eV": 5.92, "resistivity_times_mean_free_path_along_best_axis_1e-16_ohm_m2": 9.85, "resistivity_times_mean_free_path_along_worst_axis_1e-16_ohm_m2": 21.5}, "structure": {"cell": {"a": 4.14, "c": 10.016}, "sites": [["Ca", "2g", 0, 0.5, 0.2483], ["Pd", "1a", 0, 0, 0], ["Pd", "2g", 0, 0.5, 0.6292], ["Cu", "1b", 0.5, 0.5, 0], ["Si", "1c", 0.5, 0.5, 0.5], ["Si", "1d", 0, 0, 0.5], ["Si", "2g", 0, 0.5, 0.8736]], "relaxed_in": "r²SCAN", "starting_structure": "a calculated one from the Alexandria database"}, "ground_state": {"method": "r²SCAN", "program": "dft", "energy_above_hull_meV_per_atom": 62, "magnetic_order": "none"}, "notes_on_the_results": {"notes": ["The plasma frequency is 5.92 eV in the ab plane and 4.45 along c, with a root mean square of 5.47. On their own k-mesh, these sums have 0.40 states per eV and atom at the Fermi level.", "The resistivity times λ is 9.85 × 10⁻¹⁶ Ω m² in the ab plane and 21.5 along c, with a harmonic mean of 12.0."]}, "run_times": {"this_property": ["r²SCAN single point with band energies (10 atoms, 256 k-points, bands at 56 k-points): 28 s on 4 vCPUs (AMD EPYC).", "r²SCAN single point with band energies, 6 runs (10 atoms, 256 k-points): from 12 s (bands at 126 k-points) to 28 s (bands at 720 k-points) on 16 vCPUs (AMD EPYC), summing to 1.8 min.", "BoltzTraP2, band interpolation and Boltzmann transport, 4 runs (10 atoms, 7 bands): from 7 s (56 irreducible k-points) to 10 s (720 irreducible k-points) on 4 vCPUs (AMD EPYC), summing to 35 s.", "Together these used 33 vCPU-minutes."]}}